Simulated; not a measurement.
{"title": "On β-ZrF₄(100), HI hands one I to one Zr atom, and leaves with one of the surface's halogen atoms", "sort": "barrier of a ligand exchange", "process": "A model of a step in thermal atomic layer etching. Materials and reagents are varied systematically, so this pair needn't be a known or workable etch.", "equation": "F* + HI → I* + HF", "notation": "A star marks what is bound to the surface. Each gas is the one written molecule, though some would condense or form dimers, as those of Al and Ga do strongly.", "surface": "β-ZrF₄(100). The reacting atom is one of the top Zr atoms, chosen for its low coordination. It starts with 6 F as neighbours, of which 1 F is terminal. Only paths that hand the ligand to that atom were searched.", "series": [{"series": "On fluorides and fluorinated surfaces, HI hands one I to a metal atom, and leaves with one of the surface's halogen atoms", "what_changes": "the surface", "here": "β-ZrF₄(100)"}, {"series": "On surfaces of ZrF₄, HI hands one I to a metal atom, and leaves with one of the surface's halogen atoms", "what_changes": "the face or the site", "here": "β-ZrF₄(100)"}, {"series": "On β-ZrF₄(100), a reagent hands one I to one Zr atom, and leaves with one of the surface's halogen atoms", "what_changes": "the reagent", "here": "HI"}, {"series": "On β-ZrF₄(100), HL hands one L to one Zr atom, and leaves with one of the surface's halogen atoms", "what_changes": "the ligand L", "here": "I"}], "method": {"slab": "The slab was cut from the crystal, at r²SCAN+rVV10's lattice, as a stoichiometric and nonpolar one whose ending the learned potential PET-MAD chose. Both its sides were relaxed in r²SCAN+rVV10 before its lowest atoms were held. For this record DFT relaxed all but the 54 held atoms of the slab's 160 (Zr₃₂F₁₂₈), in a periodic cell of 12.59 by 12.59 Å at 75° (1.54 nm²) that is 30 Å high.", "dft": "Plane-wave PAW DFT, with a cutoff of 570 eV (around which the plane waves fade out), the Γ point alone, Gaussian smearing of 0.02 eV and a dipole correction. Each gas is one molecule in a box, at the same cutoff. Structures were converged on r²SCAN+rVV10's own forces, to 0.03 eV/Å unless a doubt says otherwise, by our optimiser, in which a learned potential only chooses the next point. Each energy is then a single point with a search for lower electronic states, magnetic ones included. The values in HSE06-D3(BJ), rev-vdW-DF2, RPBE and ωB97M-V are such single points on r²SCAN+rVV10's structures, and not those methods' own minima or saddles. RPBE has no dispersion term, so can put a state that dispersion binds, as it does a large adsorbed molecule, far too high.", "search": "Paths were searched with the potential PET-MAD (PET-MAD-S 1.6, learned from r²SCAN without spin), with D3(BJ) added. From 15 choices of reacting atoms it relaxed 211 poses with the bonds half made, tried to climb from 37 of them to saddles, and drove the bonds from 20 other starts, and found 45 paths, repeats included. The choices were of these sorts: H goes to a terminal F of the same Zr atom; H goes to a terminal F that isn't bonded to that Zr atom; H goes to a bridging F of the same Zr atom; H goes to a bridging F that isn't bonded to that Zr atom. 4 of the lowest paths were then tried in DFT. The record gives one that runs downhill from the gas if there is one, and otherwise the lowest, preferring those without side reactions. Each saddle has a negative curvature in DFT, and was followed down on both sides. A lower path, or another reaction altogether, may exist. Any barrier between the gas and the path's start wasn't searched for in DFT. Where a path's products lie above its saddle, it was ranked mostly by their energy in the potential. The potential also searched for deeper bound states, from about 30 starts in which the ligand had already passed. In r²SCAN+rVV10, none had a rise to the products over 0.1 eV above the path's largest.", "zero_point_terms": "They are harmonic, from the vibrations of 9 atoms at and around the reacting bonds, with all the others held.", "warnings": "The optimiser's points go through the program's interface for dynamics, which can warn of a trajectory's energy whenever the search jumps to an unrelated structure. A real change of electronic state at a given structure shows against its single point, and is then listed as a doubt."}, "known_errors": ["This sort missed our check against the temperatures at which chlorosilanes begin to exchange Cl for F on fluoride powders, which tests only an order. Over 14 cases, the path's highest point over the free reagent in r²SCAN+rVV10 put 16 of 22 like pairs (73%) in the measured order, where the mark was 75% and chance gives 50%. No other reagent or sort of surface was tested. Si(CH₃)₄, which doesn't react, lay above SiCl₄ on 5 of the 5 fluorides that have both values, where the mark was 5 of 6. No single step's measured barrier was found.", "A search with twice the effort and another seed led DFT to a highest saddle or a product over 0.1 eV lower in 8 of 28 repeated cases (by up to 1.19 eV), and to another sort of outcome in 3. On bare oxides alone, it found a lower one in 4 of 7. A finer k-mesh changed 14 cases' energies by 0.003 eV on average (0.4% of their mean size), and by at most 0.01.", "Molecules and crystals passed our check of the changes between like cases, against measured or tabulated enthalpies, which include the vibrations that these energies lack. r²SCAN+rVV10's mean errors, with their shares of the enthalpies' mean size, were 0.17 eV (5%) for 19 sublimations of halides, 0.10 eV (9%) for 13 gaseous dimers and adducts, 0.31 eV (33%) for 9 gas reactions that each exchange two to four F for Cl (half of it from InF₃ alone) and 0.33 eV (35%) for 4 reactions that form gaseous acetylacetonates. In the first two groups its values mostly lie above the enthalpies. On r²SCAN+rVV10's structures the four shares were 4, 8, 50 and 52% in HSE06-D3(BJ); 11, 10, 39 and 46% in rev-vdW-DF2; 43, 42, 41 and 53% in RPBE; 4, 5, 35 and 24% in ωB97M-V.", "Energies are electronic ones, extrapolated to no smearing, with no zero-point, thermal or entropy terms and no spin–orbit coupling. They hold for this slab and coverage, and the slab's size wasn't varied for this case."], "doubts": ["Some of these results are doubtful; see the notes after them."], "reacting_bonds": {"site_and_mechanism": "H goes to a terminal F of the same Zr atom", "bonds_to_form": ["I162–Zr25", "H161–F143"], "bonds_to_break": ["H161–I162"], "bonds_free_to_break_or_stay": ["F143–Zr25"]}, "outcome": "One saddle was found on the path. The step's largest rise is from the path's start to the products apart.", "values": [{"quantity": "barrier", "definition": "The energy of the saddle less that of the path's start.", "eV": {"r²SCAN+rVV10": 0.68, "HSE06-D3(BJ)": 0.72, "rev-vdW-DF2": 0.62, "RPBE": 0.43, "ωB97M-V": 0.86}, "agreement": "The slab's 4 methods with dispersion span 0.24 eV, or 35% of r²SCAN+rVV10's value.", "zero_point_term_to_add_eV": {"r²SCAN+rVV10": -0.06}}, {"quantity": "saddle's energy from the gas", "definition": "The energy of the saddle less that of the reactants apart. It's negative where the saddle lies below the gas's level.", "eV": {"r²SCAN+rVV10": 0.06, "HSE06-D3(BJ)": 0.14, "rev-vdW-DF2": 0.19, "RPBE": 0.72, "ωB97M-V": 0.26}, "agreement": "The slab's 4 methods with dispersion agree on the sign, and span 0.20 eV. RPBE, without dispersion, has the same sign as r²SCAN+rVV10.", "zero_point_term_to_add_eV": {"r²SCAN+rVV10": 0.0}}, {"quantity": "reverse barrier", "definition": "The energy of the saddle less that of the path's end.", "eV": {"r²SCAN+rVV10": 0.24, "HSE06-D3(BJ)": 0.3, "rev-vdW-DF2": 0.15, "RPBE": 0.11, "ωB97M-V": 0.32}, "agreement": "The slab's 4 methods with dispersion span 0.17 eV, or 71% of r²SCAN+rVV10's value.", "zero_point_term_to_add_eV": {"r²SCAN+rVV10": -0.13}}, {"quantity": "largest rise", "definition": "Each method's own largest rise from one state to a later one, between the reactants and the products, among the states that it calculated. In r²SCAN+rVV10 it's from the path's start to the products apart.", "eV": {"r²SCAN+rVV10": 0.98, "HSE06-D3(BJ)": 0.81, "rev-vdW-DF2": 0.84, "RPBE": 0.72, "ωB97M-V": 1.02}, "agreement": "The slab's 4 methods with dispersion span 0.21 eV, or 21% of r²SCAN+rVV10's value.", "zero_point_term_to_add_eV": {"r²SCAN+rVV10": 0.01}}, {"quantity": "adsorption energy", "definition": "The energy of the path's start less that of the reactants apart. It's negative where the gas binds, before it reacts. Only places near the reacting sites were searched.", "eV": {"r²SCAN+rVV10": -0.61, "HSE06-D3(BJ)": -0.59, "rev-vdW-DF2": -0.43, "RPBE": 0.29, "ωB97M-V": -0.6}, "agreement": "The slab's 4 methods with dispersion agree on the sign, and span 0.18 eV, or 30% of r²SCAN+rVV10's value. RPBE, without dispersion, has the opposite sign to r²SCAN+rVV10.", "zero_point_term_to_add_eV": {"r²SCAN+rVV10": 0.06}}, {"quantity": "reaction energy", "definition": "The energy of the products apart less that of the reactants apart. It's negative where the step releases energy. The surface after was relaxed from this path's end, and may not be in its lowest form.", "eV": {"r²SCAN+rVV10": 0.37, "HSE06-D3(BJ)": 0.22, "rev-vdW-DF2": 0.41, "RPBE": 0.6, "ωB97M-V": 0.42}, "agreement": "The slab's 4 methods with dispersion agree on the sign, and span 0.20 eV, or 54% of r²SCAN+rVV10's value. RPBE, without dispersion, has the same sign as r²SCAN+rVV10.", "zero_point_term_to_add_eV": {"r²SCAN+rVV10": 0.07}}, {"quantity": "reaction energy before anything leaves", "definition": "The energy of the path's end less that of the reactants apart.", "eV": {"r²SCAN+rVV10": -0.17, "HSE06-D3(BJ)": -0.16, "rev-vdW-DF2": 0.04, "RPBE": 0.6, "ωB97M-V": -0.06}, "agreement": "The slab's 4 methods with dispersion disagree on the sign, and span 0.21 eV, or 124% of r²SCAN+rVV10's value. RPBE, without dispersion, has the opposite sign to r²SCAN+rVV10.", "zero_point_term_to_add_eV": {"r²SCAN+rVV10": 0.13}}, {"quantity": "desorption energy of what leaves", "definition": "The energy of the products apart less that of the path's end. It includes the surface's relaxation afterwards, and no barrier to it was searched for.", "eV": {"r²SCAN+rVV10": 0.54, "HSE06-D3(BJ)": 0.38, "rev-vdW-DF2": 0.37, "RPBE": -0.01, "ωB97M-V": 0.48}, "agreement": "The slab's 4 methods with dispersion agree on the sign, and span 0.17 eV, or 31% of r²SCAN+rVV10's value.", "zero_point_term_to_add_eV": {"r²SCAN+rVV10": -0.06}}], "rate_constants": {"about": "log₁₀ of rates in s⁻¹ over one saddle at one site, by harmonic transition-state theory. Each takes its method's energies, and r²SCAN+rVV10's quantum vibrations of the atoms that the zero-point terms cover, with those under 50 cm⁻¹ raised to that. The spread is that of the methods with dispersion. It isn't the whole error, since tunnelling, other paths, anharmonic motion and the other atoms' entropy are left out. None is given where a barrier is too low for the theory, or from a molecule that the method binds by under 3kT. They haven't been checked against measurements, and aren't rates of growth or etching.", "tables": [{"of": "From the gas over the saddle. It's for a free site and an ideal gas at 1 Torr, and holds while adsorbed molecules mostly desorb again. None is given where they would mostly fill the site. The products lie above this saddle, so the whole step can be far slower.", "rates": [{"celsius": 150, "log10_per_second": {"r²SCAN+rVV10": 1.1, "HSE06-D3(BJ)": 0.2, "rev-vdW-DF2": -0.5, "RPBE": -6.7, "ωB97M-V": -1.3}, "spread_in_decades": 2.4}, {"celsius": 250, "log10_per_second": {"r²SCAN+rVV10": 1.2, "HSE06-D3(BJ)": 0.5, "rev-vdW-DF2": 0.0, "RPBE": -5.0, "ωB97M-V": -0.7}, "spread_in_decades": 1.9}, {"celsius": 350, "log10_per_second": {"r²SCAN+rVV10": 1.4, "HSE06-D3(BJ)": 0.8, "rev-vdW-DF2": 0.3, "RPBE": -3.9, "ωB97M-V": -0.2}, "spread_in_decades": 1.6}]}, {"of": "From the path's start over the saddle. The molecule can desorb instead, so this doesn't rank gases by how readily they react. The products lie above this saddle, so the whole step can be far slower.", "rates": [{"celsius": 150, "log10_per_second": {"r²SCAN+rVV10": 4.8, "HSE06-D3(BJ)": 4.3, "rev-vdW-DF2": 5.4, "RPBE": null, "ωB97M-V": 2.6}, "spread_in_decades": 2.8}, {"celsius": 250, "log10_per_second": {"r²SCAN+rVV10": 6.2, "HSE06-D3(BJ)": 5.8, "rev-vdW-DF2": 6.7, "RPBE": null, "ωB97M-V": 4.5}, "spread_in_decades": 2.2}, {"celsius": 350, "log10_per_second": {"r²SCAN+rVV10": 7.2, "HSE06-D3(BJ)": 6.8, "rev-vdW-DF2": 7.6, "RPBE": null, "ωB97M-V": 5.7}, "spread_in_decades": 1.9}]}, {"of": "Backwards from the path's end over the saddle. The molecule can desorb instead, so this doesn't rank gases by how readily they react.", "rates": [{"celsius": 150, "log10_per_second": {"r²SCAN+rVV10": 11.3, "HSE06-D3(BJ)": 10.6, "rev-vdW-DF2": null, "RPBE": null, "ωB97M-V": 10.3}}, {"celsius": 250, "log10_per_second": {"r²SCAN+rVV10": 11.5, "HSE06-D3(BJ)": 11.0, "rev-vdW-DF2": null, "RPBE": null, "ωB97M-V": 10.7}}, {"celsius": 350, "log10_per_second": {"r²SCAN+rVV10": 11.7, "HSE06-D3(BJ)": 11.3, "rev-vdW-DF2": null, "RPBE": null, "ωB97M-V": 11.1}}]}]}, "notes": ["The potential also found a route to the products apart with no saddle, whose top it puts at +0.5 eV, so the gas may be able to leave without crossing this one."], "states": {"about": "All of these are r²SCAN+rVV10's, unless a key names another method. An atom's number is its place in the cell, and a bonded neighbour is any atom within about 1.3 times the sum of the covalent radii, which at a saddle can be a mere contact. Energies count from the surface before the step, with any arriving gas far away. An imaginary wavenumber is from DFT's curvature along a direction that the optimiser's model gave, so its size is a lower limit. Stiff vibrations are the harmonic ones above 1300 cm⁻¹, of the atoms around the reacting bonds alone. A slab's gap and edges are those of the whole thin slab at its k-points, surface states and underside included, so they aren't the material's own. Where a molecule has no bound empty level, its LUMO is a state of its box. The dipole is the whole cell's, and is positive where its positive end is on top.", "in_order": [{"state": "the surface before the step", "is": "a minimum", "lengths_Å": {"F143–Zr25": 1.88}, "bonded_neighbours_Å": {"Zr25": "F143 1.88, F133 2.02, F110 2.03, F119 2.04, F124 2.05, F116 2.12", "F143": "Zr25 1.88"}, "bader_charges_e": {"Zr25": 2.88, "F143": -0.65}, "gap_eV": {"r²SCAN+rVV10": 5.56, "HSE06-D3(BJ)": 7.06}, "band_edges_from_the_vacuum_eV": {"r²SCAN+rVV10": {"highest_filled": -10.82, "lowest_empty": -5.26}, "HSE06-D3(BJ)": {"highest_filled": -11.98, "lowest_empty": -4.92}}, "dipole_e_Å": 0.01}, {"state": "the arriving gas", "is": "a molecule of HI", "lengths_Å": {"H161–I162": 1.61}, "stiff_vibrations_per_cm": [2320], "bonded_neighbours_Å": {"H161": "I162 1.61", "I162": "H161 1.61"}, "bader_charges_e": {"H161": -0.06, "I162": 0.06}, "homo_lumo_gap_eV": {"r²SCAN+rVV10": 5.61, "HSE06-D3(BJ)": 6.19}}, {"state": "the path's start", "is": "a minimum", "energy_eV": -0.61, "lengths_Å": {"I162–Zr25": 3.25, "H161–F143": 4.01, "H161–I162": 1.62, "F143–Zr25": 1.88}, "stiff_vibrations_per_cm": [2263], "bonded_neighbours_Å": {"Zr25": "F143 1.88, F133 2.05, F119 2.06, F110 2.06, F124 2.08, F116 2.11, I162 3.25", "F143": "Zr25 1.88", "H161": "I162 1.62", "I162": "H161 1.62, Zr25 3.25"}, "bader_charges_e": {"Zr25": 2.85, "F143": -0.66, "H161": 0.01, "I162": 0.13, "sum over the atoms from the gas": 0.14}, "gap_eV": {"r²SCAN+rVV10": 3.5, "HSE06-D3(BJ)": 4.35}, "dipole_e_Å": 0.29}, {"state": "the saddle", "is": "a saddle", "energy_eV": 0.06, "lengths_Å": {"I162–Zr25": 3.05, "H161–F143": 1.32, "H161–I162": 1.78, "F143–Zr25": 2.06}, "angles_deg": {"H161–I162–Zr25": 54, "F143–Zr25–I162": 68, "I162–H161–F143": 146, "Zr25–F143–H161": 92}, "imaginary_wavenumber_per_cm": 493, "bonded_neighbours_Å": {"Zr25": "F119 2.03, F110 2.03, F133 2.04, F143 2.06, F124 2.07, F116 2.08, I162 3.05", "F143": "Zr25 2.06", "H161": "I162 1.78", "I162": "H161 1.78, Zr25 3.05"}, "bader_charges_e": {"Zr25": 2.84, "F143": -0.69, "H161": 0.34, "I162": -0.25}, "gap_eV": {"r²SCAN+rVV10": 2.98, "HSE06-D3(BJ)": 3.84}, "dipole_e_Å": 0.3}, {"state": "the path's end", "is": "a minimum", "energy_eV": -0.17, "lengths_Å": {"I162–Zr25": 2.84, "H161–F143": 0.97, "H161–I162": 2.33, "F143–Zr25": 2.33}, "stiff_vibrations_per_cm": [3156], "bonded_neighbours_Å": {"Zr25": "F119 2.02, F110 2.03, F133 2.04, F116 2.07, F124 2.08, F143 2.33, I162 2.84", "F143": "H161 0.97, Zr25 2.33", "H161": "F143 0.97", "I162": "Zr25 2.84"}, "bader_charges_e": {"Zr25": 2.76, "F143": -0.75, "H161": 0.71, "I162": -0.48}, "gap_eV": {"r²SCAN+rVV10": 2.64, "HSE06-D3(BJ)": 3.45}, "dipole_e_Å": 0.16}, {"state": "the surface after the step", "is": "a minimum", "lengths_Å": {"I162–Zr25": 2.7}, "bonded_neighbours_Å": {"Zr25": "F133 2.01, F110 2.04, F119 2.04, F124 2.05, F116 2.12, I162 2.70", "I162": "Zr25 2.70"}, "bader_charges_e": {"Zr25": 2.7, "I162": -0.44}, "gap_eV": {"r²SCAN+rVV10": 2.66, "HSE06-D3(BJ)": 3.46}, "band_edges_from_the_vacuum_eV": {"r²SCAN+rVV10": {"highest_filled": -7.78, "lowest_empty": -5.13}, "HSE06-D3(BJ)": {"highest_filled": -8.24, "lowest_empty": -4.78}}, "dipole_e_Å": 0.13}, {"state": "the leaving gas", "is": "a molecule of HF", "lengths_Å": {"H161–F143": 0.92}, "stiff_vibrations_per_cm": [4093], "bonded_neighbours_Å": {"F143": "H161 0.92", "H161": "F143 0.92"}, "bader_charges_e": {"F143": -0.72, "H161": 0.72}, "homo_lumo_gap_eV": {"r²SCAN+rVV10": 9.74, "HSE06-D3(BJ)": 10.74}}]}, "structures": {"about": "Positions in Å of the reacting groups and the atoms that hold them, with the vacuum along +z. The minima and saddles are r²SCAN+rVV10's. The slab is periodic in its plane, so two bonded atoms may be printed a cell apart.", "the path's start": "Zr25 15.18 11.86 17.93; F110 17.03 11.01 18.21; F116 16.03 12.88 16.29; F119 13.28 11.66 17.16; F124 15.27 10.35 16.50; F133 14.32 13.71 18.21; F143 14.61 11.01 19.50; H161 18.19 12.73 20.02; I162 16.95 13.76 19.87", "the saddle": "Zr25 15.16 11.80 17.91; F110 17.06 11.15 18.18; F116 16.00 12.86 16.33; F119 13.25 11.83 17.21; F124 15.24 10.45 16.34; F133 14.67 13.74 18.32; F143 14.49 10.06 18.77; H161 14.73 10.51 19.99; I162 15.27 11.90 20.96", "the path's end": "Zr25 15.17 11.82 17.92; F110 17.05 11.11 18.18; F116 16.04 12.89 16.37; F119 13.23 11.73 17.33; F124 15.23 10.46 16.34; F133 14.64 13.76 18.25; F143 14.54 9.69 18.63; H161 14.59 9.85 19.59; I162 15.02 11.82 20.76"}, "notes_on_the_results": {"doubts": ["DFT also converged a saddle 0.24 eV lower, on a proposed path that it didn't follow. That may belong to only a part of the step or lead to a poorer product, or the barrier may be that much lower."]}, "run_times": ["search for a molecule's low forms with the learned potential OrbMol-v2, 2 runs (2 atoms): 9 to 16 s each on 8 vCPUs (AMD EPYC).", "search for the step's paths with the learned potential PET-MAD and D3(BJ) (162 atoms): 7,315 s on 16 vCPUs (AMD EPYC).", "r²SCAN+rVV10 relaxation, with the learned potential PET-MAD choosing the steps, 12 runs (160 to 162 atoms): 44 to 1,241 s each on 16 vCPUs (AMD EPYC, Intel Xeon).", "r²SCAN+rVV10 single point, with a search for lower electronic states, 15 runs (160 to 162 atoms): 111 to 510 s each on 16 vCPUs (AMD EPYC, Intel Xeon).", "r²SCAN+rVV10 relaxation of a molecule in the DFT code, with the learned potential PET-MAD choosing the steps, 3 runs (2 atoms): 15 to 21 s each on 8 vCPUs (AMD EPYC, Intel Xeon).", "r²SCAN+rVV10 single point of a molecule in the DFT code, with a search for lower electronic states, 5 runs (2 atoms): 14 to 56 s each on 8 vCPUs (AMD EPYC, Intel Xeon).", "r²SCAN+rVV10 search for saddles and their ends in the DFT code, with the learned potential PET-MAD choosing the steps (162 atoms): 1,239 s on 16 vCPUs (AMD EPYC).", "rev-vdW-DF2 single point of a molecule in the DFT code, with a search for lower electronic states, 4 runs (2 atoms): 14 to 21 s each on 8 vCPUs (AMD EPYC).", "RPBE single point of a molecule in the DFT code, with a search for lower electronic states, 4 runs (2 atoms): 8 to 11 s each on 8 vCPUs (AMD EPYC).", "HSE06-D3(BJ) single point of a molecule in the DFT code, with a search for lower electronic states, 4 runs (2 atoms): 13 to 23 s each on 8 vCPUs (AMD EPYC, Intel Xeon).", "ωB97M-V single point of a molecule in the DFT code, with a search for lower electronic states, 4 runs (2 atoms): 36 to 90 s each on 8 vCPUs (AMD EPYC).", "rev-vdW-DF2 single point, with a search for lower electronic states, 3 runs (160 atoms): 52 to 174 s each on 16 vCPUs (AMD EPYC, AMD EPYC 9755).", "RPBE single point, with a search for lower electronic states, 3 runs (160 atoms): 42 to 177 s each on 16 vCPUs (AMD EPYC, Intel Xeon).", "HSE06-D3(BJ) single point, with a search for lower electronic states, 2 runs (160 atoms): 20 to 23 s each on one H200.", "ωB97M-V single point, with a search for lower electronic states, 2 runs (160 atoms): 55 to 59 s each on one H200.", "rev-vdW-DF2 single points on 4 structures in the DFT code, with a search for lower electronic states (162 atoms): 532 s on 16 vCPUs (Intel Xeon).", "RPBE single points on 4 structures in the DFT code, with a search for lower electronic states (162 atoms): 506 s on 16 vCPUs (Intel Xeon).", "HSE06-D3(BJ) single points on 4 structures in the DFT code, with a search for lower electronic states (162 atoms): 4,412 s on 16 vCPUs (Intel Xeon).", "ωB97M-V single points on 4 structures in the DFT code, with a search for lower electronic states (162 atoms): 17,134 s on 16 vCPUs (Intel Xeon).", "r²SCAN+rVV10 force constants by finite differences in the DFT code, 5 runs (160 to 162 atoms): 465 to 1,706 s each on 16 vCPUs (AMD EPYC, Intel Xeon).", "r²SCAN+rVV10 force constants by finite differences in the DFT code, 2 runs (2 atoms): 35 to 41 s each on 8 vCPUs (AMD EPYC).", "search for bound states with the learned potential PET-MAD and D3(BJ) (162 atoms): 476 s on 16 vCPUs (AMD EPYC).", "search for low forms with the learned potential PET-MAD and D3(BJ) (160 atoms): 1,216 s on 16 vCPUs (AMD EPYC).", "HSE06-D3(BJ) single point, with a search for lower electronic states (160 atoms): 804 s on 16 vCPUs (Intel Xeon).", "ωB97M-V single point, with a search for lower electronic states (160 atoms): 2,121 s on 16 vCPUs (AMD EPYC).", "r²SCAN+rVV10 relaxation of a molecule in the DFT code, with the learned potential OrbMol-v2 choosing the steps, 2 runs (2 atoms): 12 s each on 16 vCPUs (AMD EPYC)."]}